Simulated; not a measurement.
{"formula": "BaSiO3", "space_group": "R-3m", "property": "doping limits", "method": {"name": "r²SCAN supercells of the charged native defects, at one k-point, corrected for their size, and set against HSE06's band edges", "program": "VASP 6.6.1, with our DFT code for the band edges and the permittivity, and pydefect 0.10.1 for the correction", "known_error": "Where two crystals' limits differed by 0.75 eV or more, the one with the lower value had reached the higher measured carrier density in 26 of 26 p-type pairs, mostly against three oxides, and 36 of 47 n-type ones, and in wide gaps the limits can be too hopeful by 0.7 eV or more."}, "notes": ["The limits are from vacancies of Ba, Si and O; interstitial Ba, Si and O; the antisites O on Ba, O on Si, Ba on O and Si on O. Net charges are in brackets, with any spin. With its electrons paired, each is taken at its usual charges, or, if it has none, at growing charges of both signs, up to one that is too great for it, and beyond 4 only as far as its ions' full charges lead. Unpaired electrons are tried where one of those states has a level for them. A listed state needn't be the defect's stable one anywhere in the gap, and at a high charge may include carriers that the host traps beside it. The supercell has 90 atoms, and its images lie 10.8 Å apart. There, at one mean-value k-point, away from Γ, VASP relaxed 92 defect structures with PBEsol, and then, with r²SCAN, each defect's best at each charge that it held. A relaxation stops, often at its first step in the second functional, once it is predicted to gain under 4 meV more in the first or 8 meV in the second, and that gain is counted. One that runs out of steps may have up to 50 meV left. The size correction (after Kumagai and Oba) uses a static permittivity of 17 to 27 by axis.", "A limit is the Fermi level at which the first of these native defects costs nothing, and says nothing of whether a dopant dissolves or is shallow.", "The remaining notes are on the crystal's structure and ground state.", "A real form can lie above another if it is made at high pressure or temperature. DFT can also misrank two forms, as r²SCAN puts rutile above anatase, and hcp Co above bcc.", "The gap in r²SCAN is typically 20 to 30% too narrow, by our tests."], "caution": "Some of these results are doubtful; see the notes after them.", "structure": {"cell": {"a": 5.552, "c": 19.967}, "sites": [["Ba", "3a", 0, 0, 0], ["Ba", "6c", 0, 0, 0.2135], ["Si", "3b", 0, 0, 0.5], ["Si", "6c", 0, 0, 0.3806], ["O", "9e", 0.5, 0, 0], ["O", "18h", 0.1413, 0.8587, 0.5583]], "relaxed_in": "r²SCAN", "starting_structure": "a calculated one from the Materials Project"}, "values": {"host_band_gap_eV": 5.31, "p_type_limit_above_valence_band_eV": 1.06, "n_type_limit_below_conduction_band_eV": 1.51, "growth_for_these_limits": "the best for each doping"}, "ground_state": {"method": "r²SCAN", "program": "our DFT code", "energy_above_hull_meV_per_atom": 256, "magnetic_order": "none"}, "notes_on_the_results": {"notes": ["Aligned by the mean electrostatic potential, HSE06's valence-band top lies 0.88 eV below r²SCAN's, and its conduction-band bottom 0.17 eV above r²SCAN's, whose gap is 4.26 eV with the supercell's settings. The chemical potentials are bounded by the crystal's competing phases, calculated in our DFT code with r²SCAN at 0 K, and by O₂ at 1000 K and 1 bar, with free energies from CODATA and the NIST-JANAF tables. Any lower form of its own formula is ignored. These energies put the crystal 236 meV per atom above its competing phases of other formulas, so it is taken as level with them, which narrows the chemical potentials' range or fixes them. No growth is in equilibrium with so unstable a crystal. Its own atoms' chemical potentials are on average 0.24 eV higher than those that are used, and one element's may be many times that, which could shift a limit either way.", "p-type limit: 1.06 eV, counted from the valence-band top into the gap. With the Fermi level there, the O vacancy (2+) costs nothing. This is with chemical potentials, counted from the elements at 0 K, of −5.63 eV for Ba, −7.19 eV for Si and −1.10 eV for O, in equilibrium with O₂ gas at 1000 K and 1 bar, solid Ba₂SiO₄ from the Materials Project and solid Ba₂Si₃O₈ from the Materials Project.", "In that growth, with the Fermi level at the valence-band top, the formation energies, in the order in which the donors would pin it, are −2.12 eV for the O vacancy (2+), 1.82 eV for interstitial Si (4+), 3.51 eV for Ba on O (4+), 4.24 eV for Si on O (4+), 3.64 eV for interstitial Si (3+, spin 1/2), 1.54 eV for the O vacancy (+, spin 1/2), 7.09 eV for Ba on O (3+, spin 1/2), 7.16 eV for Si on O (3+, spin 1/2), 8.55 eV for Si on O (2+), 8.56 eV for interstitial Ba (2+), 9.82 eV for Ba on O (2+), 12.59 eV for Si on O (+, spin 1/2), 12.88 eV for interstitial Ba (+, spin 1/2) and 14.03 eV for Ba on O (+, spin 1/2). For Si on O (6+) there is only a rough estimate from PBEsol, by which it would pin the Fermi level later. Around the O vacancy (2+), its 2 nearest Si (at first 1.79 to 1.83 Å away) move about 0.2 Å outwards.", "n-type limit: 1.51 eV, counted from the conduction-band bottom into the gap. With the Fermi level there, the Si vacancy (4−) costs nothing. This is with chemical potentials, counted from the elements at 0 K, of −2.04 eV for Ba, 0.00 eV for Si and −4.69 eV for O, in equilibrium with elemental Si, solid Ba₂SiO₄ from the Materials Project and solid Ba₂Si₃O₈ from the Materials Project.", "In that growth, with the Fermi level at the conduction-band bottom, the formation energies, in the order in which the acceptors would pin it, are −6.04 eV for the Si vacancy (4−), −3.86 eV for O on Ba (4−), −1.67 eV for the Ba vacancy (2−), −2.38 eV for the Si vacancy (3−, spin 1/2), −0.22 eV for interstitial O (2−), −0.01 eV for O on Si (6−), 0.25 eV for O on Si (5−, spin 1/2), 0.21 eV for O on Si (4−), 3.83 eV for Si on O (4−), 3.38 eV for Si on O (3−, spin 1/2), 3.63 eV for O on Si (3−, spin 1/2), 3.33 eV for Si on O (2−), 5.47 eV for O on Ba (2−), 11.43 eV for Ba on O (4−), 2.94 eV for interstitial O (−, spin 1/2), 3.49 eV for the Ba vacancy (−, spin 1/2), 10.84 eV for Ba on O (3−, spin 1/2), 7.67 eV for O on Si (2−), 8.25 eV for Ba on O (2−), 4.23 eV for Si on O (−, spin 1/2), 8.44 eV for O on Ba (−, spin 1/2), 9.76 eV for Ba on O (−, spin 1/2) and 11.62 eV for O on Si (−, spin 1/2). Where a defect costs more at a greater charge, by these energies it never takes that charge with the Fermi level in the gap. For O on Ba (3−) there is only a rough estimate from PBEsol, by which it would pin the Fermi level later. Around the Si vacancy (4−), its 6 nearest O (at first 1.83 to 1.86 Å away) move about 0.3 Å outwards.", "HSE06 often falls short in a gap this wide. DD-RSH-CAM, a hybrid whose exact exchange follows the crystal's screening in r²SCAN, puts the band edges 6.9 eV apart, by our DFT code and without spin–orbit coupling. In oxides that is often 0.5 eV or more too wide. With its edges in place of HSE06's, the same defects would give a p-type limit of 2.16 eV and an n-type limit of 1.98 eV. In our tests on four oxides and nitrides, published n-type limits lay within about 0.2 eV of DD-RSH-CAM's, and three p-type ones between the two hybrids'.", "O on Ba (2+), O on Ba (+), O on Si (2+) and O on Si (+) are left out, since each doesn't hold that charge here, and takes electrons from the valence band or from distant atoms. Whether a defect holds a charge was tested only in PBEsol or r²SCAN, so a state that is left out might be held with the Fermi level between r²SCAN's band edge and HSE06's. One of the runs for each of O on Ba (4−) and O on Si (6−) gave no usable energy, so a cheaper form may have been missed. A hole or an electron in a wide orbital that is made of a band's own states is taken to move with that band's edge from r²SCAN to HSE06. The formation energies above include that change, which is 0.88 eV for the Ba vacancy (−, spin 1/2).", "The remaining notes are on the crystal's structure and ground state.", "The crystal lies 256 meV per atom above another structure of this formula, one from the Materials Project in space group C2/c."]}, "run_times": {"this_property": ["Our DFT code, r²SCAN single point (15 atoms, 4×4×4 k-mesh): 9 s on 4 vCPUs (AMD EPYC).", "Our DFT code, HSE06 single point with band energies (15 atoms, 36 k-points, bands at 1 k-point): 25 s on 16 vCPUs (AMD EPYC).", "Our DFT code, r²SCAN single point with band energies (15 atoms, 128 k-points, bands at 4 k-points): 8 s on 4 vCPUs (AMD EPYC).", "Our DFT code, r²SCAN DFPT Γ-point phonons, permittivity and Born charges with their ground state (15 atoms, 4×4×4 k-mesh, further k-points of its own for the field's response): 27 s on 16 vCPUs (AMD EPYC).", "pydefect, finite-size charge corrections, 128 runs: 1 to 4 s each on 4 vCPUs, summing to 5.5 min.", "Our DFT code, r²SCAN DFPT permittivity and Born charges with their ground state (15 atoms, 4×4×4 k-mesh, further k-points of its own for the field's response): 9 s on 16 vCPUs (AMD EPYC).", "Our DFT code, RPA@r²SCAN dielectric matrix at one q-point with its ground state (15 atoms, 4 k-points, 741 empty bands, 150 eV screening cutoff): 12 s on 16 vCPUs (AMD EPYC).", "Our DFT code, DD-RSH-CAM single point (15 atoms, 36 k-points): 19 s on 16 vCPUs (AMD EPYC).", "Our DFT code, DD-RSH-CAM's screened stand-in single point with band energies (15 atoms, 36 k-points, bands at 1 k-point): 31 s on 16 vCPUs (AMD EPYC).", "Its runs, timed or not, include those on the perfect crystal, and any on an element, but not those behind its hull of competing phases."]}}